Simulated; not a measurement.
{"formula": "Sc2CoRu3", "space_group": "R-3m", "property": "magnetic moments under pressure", "method": {"name": "r²SCAN, from cells of slightly less and more volume with the shape and atoms relaxed, at 0 K", "program": "dft", "known_error": "In our tests of r²SCAN on three strongly magnetic metals, the net moment's fall with pressure was within 12% of the measured one in two of them, but three times too small in YFe₂, and in 29 crystals whose d ln m/d ln V was 1 or more, another meta-GGA found no magnetic order in half, and typically differed by a factor of two in the rest."}, "notes": ["The remaining notes are on the crystal's structure and ground state.", "r²SCAN puts the magnetic metals Cr, Fe and Co too low in energy beside many of their compounds, so one that has been made can seem unstable, most of all where that element is among its competing phases.", "r²SCAN can give a metal moments that are too large, or that the real one lacks, and can choose the wrong order."], "values": {"log_moment_slope_with_log_volume": 2.02, "hydrostatic_bulk_modulus_GPa": 182}, "structure": {"cell": {"a": 5.13, "c": 12.277}, "sites": [["Sc", "6c", 0, 0, 0.3751], ["Co", "3a", 0, 0, 0], ["Ru", "9d", 0.5, 0, 0.5]], "relaxed_in": "r²SCAN", "starting_structure": "a calculated one from the Alexandria database"}, "ground_state": {"method": "r²SCAN", "program": "dft", "energy_above_hull_meV_per_atom": 31, "magnetic_order": "ferromagnetic"}, "notes_on_the_results": {"notes": ["With 2% less and more volume (steps of 0.02 in ln V), and the shape and atoms relaxed, in the same magnetic order, the pressure changes by +3.81 and −3.48 GPa, which is a bulk modulus of 182 GPa. Each 1% of volume changes a by 0.31% and c by 0.38%.", "The integral of the spin density's size, which is 0.42 μB per atom, changes by −3.99% when squeezed and by +4.08% when stretched, so d ln m/d ln V is 2.02. The net moment changes by 0.000 and −0.008 μB per formula unit."]}, "run_times": {"this_property": ["r²SCAN relaxation in a fixed cell, 5 runs (6 atoms, 1,024 k-points, spin-polarised): from 7 s (1 step) to 20 s (3 steps) on 16 vCPUs, summing to 67 s."]}}